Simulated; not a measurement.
{"formula": "Bi2OSe2", "space_group": "Cmc2_1", "property": "Seebeck coefficient against doping and temperature", "of": {"carriers": "holes"}, "method": {"name": "Boltzmann equation at a constant relaxation time, on r²SCAN's bands with spin–orbit coupling and without rVV10", "program": "The DFT code and BoltzTraP2 26.3.1", "known_error": "In our tests on 18 doped crystals with gaps under 1 eV in r²SCAN, it missed 76 measured coefficients by 24 μV/K in the median, and nine in ten by under 100."}, "notes": ["BoltzTraP2 interpolated the bands from 221 k-points that symmetry leaves distinct, and misses further points near the edges by about 2 meV.", "The undoped values hang on the gap, and the coefficient above all on the assumption that electrons and holes have the same relaxation time. At 300 and 600 K they hold only for a perfect crystal, since a real one's defects can outnumber so few carriers. At 300 K the coefficient can be tens of μV/K off, since the sums count no state over 18 kT from the Fermi level.", "Each mass is that of one parabolic band with as many holes and the same conductivity or Seebeck coefficient. Those are of the holes alone, and count the undoped crystal's own among them.", "The values without an axis are for grains of all orientations side by side.", "While one sign of carrier conducts, the coefficient depends on how the relaxation time changes with energy, and not on its length. The second set of values has scattering in proportion to the density of states, which in doped crystals missed measurements by more, nearly always falling short, and sometimes had the wrong sign.", "Doping only moves the Fermi level in the static crystal's bands, which is crude at 10²¹ per cm³. Phonon drag and polarons are left out, and whether the crystal can be so doped or so heated isn't calculated.", "The remaining notes are on the crystal's structure and ground state.", "Without spin–orbit coupling, the gap in r²SCAN+rVV10 of a compound of Pb, Bi or Po can be far wider than the real one, as it is in PbTe and Bi₂Te₃.", "With spin–orbit coupling a gap in r²SCAN+rVV10 is usually too narrow, so it needn't be nearer the real one than the gap without."], "caution": "Some of these results are doubtful; see the notes after them.", "values": {"net_doping_per_cm3": [1e+18, 1e+19, 1e+20, 1e+21], "seebeck_coefficient_microvolt_per_K": {"300 K": [477, 285, 124, 49], "600 K": [568, 394, 211, 92], "900 K": [-15, 421, 281, 130]}, "seebeck_coefficient_with_scattering_by_density_of_states_microvolt_per_K": {"300 K": [392, 205, 72, -39], "600 K": [378, 307, 131, -14], "900 K": [-323, 138, 182, 23]}, "seebeck_coefficient_by_axis_microvolt_per_K": {"a": {"300 K": [476, 284, 121, 38], "600 K": [557, 388, 203, 80], "900 K": [-85, 400, 271, 123]}, "b": {"300 K": [480, 288, 126, 38], "600 K": [565, 394, 209, 75], "900 K": [-64, 405, 271, 113]}, "c": {"300 K": [474, 282, 123, 65], "600 K": [581, 401, 220, 112], "900 K": [120, 453, 297, 147]}}, "conductivity_over_relaxation_time_1e18_per_ohm_m_s": {"300 K": [0.042, 0.42, 4.0, 26], "600 K": [0.037, 0.36, 3.4, 22], "900 K": [0.12, 0.29, 2.6, 18]}, "conductivity_over_relaxation_time_by_axis_1e18_per_ohm_m_s": {"a": {"300 K": [0.04, 0.4, 3.8, 21], "600 K": [0.035, 0.34, 3.2, 18], "900 K": [0.12, 0.26, 2.3, 15]}, "b": {"300 K": [0.04, 0.4, 3.9, 25], "600 K": [0.036, 0.35, 3.3, 21], "900 K": [0.13, 0.28, 2.5, 16]}, "c": {"300 K": [0.045, 0.45, 4.2, 31], "600 K": [0.04, 0.39, 3.7, 27], "900 K": [0.11, 0.32, 3.0, 23]}}, "undoped_seebeck_coefficient_microvolt_per_K": {"300 K": -463, "600 K": -225, "900 K": -169}, "undoped_seebeck_coefficient_with_scattering_by_density_of_states_microvolt_per_K": {"300 K": -924, "600 K": -492, "900 K": -335}, "undoped_seebeck_coefficient_by_axis_microvolt_per_K": {"a": {"300 K": -517, "600 K": -277, "900 K": -224}, "b": {"300 K": -526, "600 K": -263, "900 K": -207}, "c": {"300 K": -325, "600 K": -113, "900 K": -51}}, "undoped_conductivity_over_relaxation_time_1e18_per_ohm_m_s": {"300 K": 1e-05, "600 K": 0.01, "900 K": 0.13}, "undoped_conductivity_over_relaxation_time_by_axis_1e18_per_ohm_m_s": {"a": {"300 K": 1.1e-05, "600 K": 0.011, "900 K": 0.14}, "b": {"300 K": 1.1e-05, "600 K": 0.011, "900 K": 0.14}, "c": {"300 K": 9.3e-06, "600 K": 0.0088, "900 K": 0.11}}, "undoped_carriers_of_each_sign_per_cm3": {"300 K": 70000000000000.0, "600 K": 7.9e+16, "900 K": 1.3e+18}, "fermi_level_below_the_valence_band_top_eV": {"300 K": [-0.07, -0.01, 0.08, 0.27], "600 K": [-0.21, -0.09, 0.04, 0.24], "900 K": [-0.35, -0.21, -0.03, 0.2]}, "conductivity_mass_in_electron_masses": {"300 K": [0.67, 0.68, 0.71, 1.1], "600 K": [0.78, 0.78, 0.83, 1.3], "900 K": [1.0, 1.0, 1.1, 1.5]}, "seebeck_mass_in_electron_masses": {"300 K": [0.88, 0.9, 1.0, 1.6], "600 K": [1.1, 1.1, 1.1, 1.6], "900 K": [1.3, 1.3, 1.4, 1.7]}, "highest_power_factor_over_relaxation_time_1e10_W_per_m_K2_s": {"300 K": 6.1, "600 K": 19, "900 K": 31}, "doping_at_that_power_factor_per_cm3": {"300 K": 1e+21, "600 K": 6e+20, "900 K": 7e+20}, "seebeck_coefficient_at_that_power_factor_microvolt_per_K": {"300 K": 49, "600 K": 108, "900 K": 146}, "with_a_coefficient_of_at_least_100_microvolt_per_K": {"highest_power_factor_over_relaxation_time_1e10_W_per_m_K2_s": {"300 K": 6.1}, "doping_at_that_power_factor_per_cm3": {"300 K": 1e+20}, "seebeck_coefficient_at_that_power_factor_microvolt_per_K": {"300 K": 121}}, "gap_of_these_bands_eV": 0.6}, "structure": {"cell": {"a": 3.993, "b": 15.716, "c": 7.801}, "sites": [["Bi", "4a", 0, 0.0568, 0], ["Bi", "4a", 0, 0.3316, 0.1551], ["O", "4a", 0, 0.1012, 0.7345], ["Se", "4a", 0, 0.2946, 0.5158], ["Se", "4a", 0, 0.4493, 0.8673]], "relaxed_in": "r²SCAN+rVV10", "starting_structure": "a calculated one from the Alexandria database"}, "ground_state": {"method": "r²SCAN+rVV10", "program": "dft", "energy_above_hull_meV_per_atom": 70, "magnetic_order": "none"}, "notes_on_the_results": {"notes": ["The undoped crystal's own electrons and holes change the coefficient by 10 μV/K or more up to 10¹⁸ per cm³ at 600 K and up to 10¹⁹ at 900 K, and the second set's often at heavier doping and lower temperature too. Those values, of which some even have their sign reversed, hang on the gap, and on giving electrons and holes the same relaxation time. r²SCAN usually makes a gap too narrow. HSE06 gives these bands a gap of 0.79 eV.", "The bands have a gap of 0.60 eV, against a gap of 1.34 eV without spin–orbit coupling.", "Within 0.3 eV of their top, the valence bands have maxima at a point near k = (0.35, 1, 0) (2 valleys, in one spin–orbit branch), at a point near k = (0.36, 0.99, 0) (2 valleys, in one spin–orbit branch, 0.04 eV lower), at a point near k = (0.09, 0.53, 0) (4 valleys, in one spin–orbit branch, 0.24 eV lower) and at Γ (one valley, in one spin–orbit branch, 0.27 eV lower). Here k is in the reciprocal axes of the conventional cell. Valleys with a barrier of under 15 meV between them count as one. Where the coupling parts the spins, a valley that is named for a point may lie beside it.", "The highest power factor is sought among the dopings of 10¹⁷ to 10²¹ per cm³ that give the coefficient the carriers' own sign, and leave the Fermi level within 0.5 eV of the gap. At 300 K it is still rising at one of those limits. At 300 K its coefficient is under 100 μV/K in size, so the carriers' own conduction of heat would leave a poor thermoelectric.", "The remaining notes are on the crystal's structure and ground state.", "Another structure of this formula, one from the Materials Project in space group P4/nmm, lies 37 meV per atom below the crystal."]}, "run_times": {"this_property": ["r²SCAN single point, 2 runs (10 atoms): 11 s (40 k-points) and 24 s (160 k-points) on 4 vCPUs (AMD EPYC).", "r²SCAN single point with band energies, 2 runs (10 atoms, 40 k-points): 15 s (bands at 16 k-points) and 35 s (bands at 88 k-points) on 4 vCPUs (AMD EPYC).", "r²SCAN+SOC single point with band energies, 3 runs (10 atoms, 40 k-points): from 20 s (bands at 37 k-points) to 59 s (bands at 104 k-points) on 16 vCPUs, summing to 2.2 min.", "BoltzTraP2, band interpolation and Boltzmann transport (10 atoms, 16 bands, 221 irreducible k-points): 4 s on 4 vCPUs (AMD EPYC).", "BoltzTraP2, band interpolation and search for valleys (10 atoms, 16 bands, 221 irreducible k-points): 2 s on 4 vCPUs (AMD EPYC).", "Together these used 41 vCPU-minutes."]}}